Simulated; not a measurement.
{"formula": "Cu3MnS4", "space_group": "I-42m", "property": "orbital make-up of the electronic states", "method": {"name": "r²SCAN, with Löwdin's projections of the states", "program": "our DFT code", "known_error": "In our tests on 61 crystals, our DFT code and VASP agreed within 0.05 eV on a centre and 1 point on a share nine times in ten, but another choice of orbitals often changes a share by 10 to 60% of itself, and typically moves a centre by 0.1 eV, or by 0.3 for an early metal's d and 0.7 for a metal's p."}, "notes": ["Our DFT code projects the states on free atoms' orbitals, made orthogonal by Löwdin's method, and our own script averages over energy, so counts and shares are approximate.", "A shell's centre is the mean energy of the middle 80% of its filled states, over all its element's atoms, and its marks are the means around their 10% and 90% points. Its count includes its share of the bonds, so a formally empty shell has one too.", "Energies are from the Fermi level, and states are counted down to −12 eV, or −17 for S 3p. A shell may have gaps between its marks, so its centre is a mean and needn't be a level. Weight in a distant band can pull a mark far out, and the centre too.", "Densities of states are of both spins, and are converged to about 5%, except beside narrow peaks and in dips. Those at the Fermi level are averaged over about 0.1 eV, so beside a steep edge they take in its tail.", "The rest of the states lies in shells that aren't named, such as most elements' outer s, or in no orbital, as between the atoms. Most metals' empty p shells aren't projected on, so their neighbours' counts and shares take in part of that weight.", "The remaining notes are on the crystal's structure and ground state.", "Without a U, r²SCAN can turn an insulating sulfide or selenide with moments into a metal, as r²SCAN did GaV₄S₈ in our tests, though most such metals had no gap in HSE06 either.", "r²SCAN can give a metal moments that are too large, or that the real one lacks, and can choose the wrong order."], "caution": "The crystal's structure or ground state is in some doubt; see the notes after the results.", "values": {"filled_shells": {"Cu 3d": {"electrons_per_atom": 9.5, "centre_eV": -2.48, "lower_mark_eV": -4.3, "upper_mark_eV": -0.9}, "Mn 3d": {"electrons_per_atom": 5.3, "centre_eV": -2.87, "lower_mark_eV": -4.7, "upper_mark_eV": -0.8}, "S 3p": {"electrons_per_atom": 4.9, "centre_eV": -3.61, "lower_mark_eV": -5.4, "upper_mark_eV": -0.6}}, "states_at_the_fermi_level_per_eV_per_atom": 0.46, "mean_states_per_eV_per_atom_in_ranges_from_the_fermi_level": {"−1.5 to 0 eV": 0.98, "−0.3 to 0 eV": 0.79, "0 to 0.3 eV": 0.42, "0 to 1.5 eV": 0.25}, "shares_at_the_fermi_level_percent": {"S 3p": 50, "Cu 3d": 33, "Mn 3d": 12, "the rest": 5}, "states_at_the_fermi_level_per_eV_per_atom_of_its_element": {"Cu 3d": 0.41, "Mn 3d": 0.42, "S 3p": 0.46}}, "structure": {"cell": {"a": 5.235, "c": 10.406}, "sites": [["Cu", "2a", 0, 0, 0], ["Cu", "4d", 0, 0.5, 0.25], ["Mn", "2b", 0, 0, 0.5], ["S", "8i", 0.2496, 0.2496, 0.3748]], "relaxed_in": "r²SCAN", "starting_structure": "a calculated one from the Alexandria database"}, "ground_state": {"method": "r²SCAN", "program": "our DFT code", "energy_above_hull_meV_per_atom": 15, "magnetic_order": "ferrimagnetic"}, "notes_on_the_results": {"notes": ["Within 1.5 eV of the Fermi level the density of states, per eV and atom and averaged over about 0.1 eV, is highest (1.25) at −1.45 eV. It stays above half of that from −2.83 to −0.12 eV, which reaches beyond those 1.5 eV. Within 1.5 eV of the Fermi level it is lowest (0.050) at the upper end of that range.", "The remaining notes are on the crystal's structure and ground state.", "Learned potentials relaxed some other structures of this formula and put them higher, and DFT didn't calculate them, so one may still be lower."]}, "run_times": {"this_property": ["Our DFT code, r²SCAN single point with density of states (8 atoms, 8×8×8 k-mesh, 14×14×14 k-mesh for the density of states, spin-polarised): 53 s on 16 vCPUs (AMD EPYC)."]}}